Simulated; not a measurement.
{"film": "amorphous InGaZnO₄ of low density (5.53 g/cm³)", "defect": "an oxygen vacancy", "method": "Plane-wave PAW DFT in VASP 6.6.1, with the potentials In_d, Ga_d_GW, Zn, O and H, at 450 eV, in a periodic amorphous cell of about 72 metal atoms, made self-consistent at the one k-point (¼, ¼, ¼). Each run begins with a rough one in PBEsol, which in a charged cell gives a BRMIX warning, as it starts from neutral atoms. Every run is a single point at a structure that r²SCAN relaxed in our DFT code, in a cell that a learned potential had quenched. A defect's structure is a minimum from a search about one site. It needn't be the lowest there, nor its charge the stable one. The cell has one defect for about 100 O, and a uniform background cancels any charge. Its O are matched to the perfect film's by the least movement, which also names any vacant site, and a distance from the defect is from the nearest of that site and its H. r²SCAN and LAK are meta-GGAs, and HSE06 is a screened hybrid. A quadrupole coupling, as NMR sees it, is C_Q = eQV_zz/h, where V_zz is the largest principal value in size of the electric field gradient at the nucleus, with the atoms at rest and no spin. η is that tensor's asymmetry, from 0 to 1, and near 1 the sign of C_Q means little. Q is 2.85783 for ²H, −25.58 for ¹⁷O, 772 for ¹¹⁵In, 107 for ⁷¹Ga and 122 for ⁶⁷Zn, in mb (Pyykkö, Mol. Phys. 116, 1328, 2018), the last good to 8%. The cores are frozen, so their polarisation is left out. The atoms described are any H, any hydroxyl's O, the nearest metal to any H on metal and, where electrons are trapped, the nearby metal or pair of metals whose spheres gain most s electrons in r²SCAN. Beside an H, those must also match the metals that hold the electrons in our DFT code. If that leaves no O or no metal, the most changed one is added, which is that within 4 Å whose 1s level the defect moves most, up or down. In, Ga and Zn count as bonded to O within 2.65, 2.35 and 2.5 Å, and to H within 2.45, 2.2 and 2.25, and H to O within 1.3.", "film's_making": "The film is modelled by 8 cubic, periodic and stoichiometric cells of 168 atoms, with no surface and no hydrogen of their own. A learned potential cooled each from a melt, at 10 K/ps from 1,900 to 700 K, in a swollen box that it then released, which left it less dense, with wider voids. r²SCAN relaxed the cells to zero pressure, though a cube keeps a shear stress of about 1 GPa, and aged them: it put a vacancy (neutral, and +2) or a proton at each O, or a hydride beside each metal atom, relaxed, undid that and relaxed again, and kept any form that was over 0.04 eV lower with no O–O or metal–metal bond. A wider search can still find lower ones. A sputtered or ALD film isn't made so, and its structure may differ.", "known_errors": "Against PySCF's r²SCAN with all electrons in 11 small molecules, the gradients at In, Ga and Zn were on average 10 to 12% too small with the usual potentials, and 2 to 4% with semicore ones, which free the next s and p shells. With either they were about 4% too small at O, and 3% too large at H. In four cells of amorphous InGaZnO₄, semicore potentials raised In's by 10%, Ga's by 9% and Zn's by 4%. No value here is corrected for that. In five defects' cells with the usual potentials, a cutoff of 600 eV or four k-points moved an element's in r²SCAN by under 1% on average. No larger cell was tried, and no second code has repeated a film.", "lab_check": "Against seven measured couplings of Zn, Ga and O in crystalline oxides and hydroxides, r²SCAN's median miss was 20%, which misses our bar of 15%, LAK's 20% and HSE06's 18%. r²SCAN's were 20 to 26% too small at three Ga, 43% at the one Zn, and up to 17% too large at three O. With semicore potentials, which we tried afterwards, its median miss was 18%. We found none at In or H, or in a film.", "series": "Quadrupole couplings: oxygen vacancies in amorphous InGaZnO₄ of low density (5.53 g/cm³)", "cell": {"name": "cell 2, site 116", "atoms_with_no_defect": "In24 Ga24 Zn24 O96", "side_Å": 12.94, "film's_density_g/cm³": 5.53}, "charge": "+2", "metals_about_the_vacant_site_in_the_perfect_film": "In2GaZn", "atoms_within_4_Å_of_the_defect_or_described_below,_by_their_numbers_in_this_cell,_xyz_in_Å": "the vacant site: 0.00 0.00 0.00; Ga 27: 0.25 0.38 2.18; In 19: 0.95 1.97 -0.76; O 113: 0.59 1.98 1.42; In 10: 2.15 -1.51 0.20; O 121: 2.58 0.58 -0.45; O 107: 1.51 -0.86 2.07; O 88: -1.62 -2.37 1.15; O 112: 2.07 -1.57 -1.88; O 143: 0.21 1.57 -2.79; O 80: -1.17 0.08 3.19; O 159: 1.02 -3.27 0.43; O 103: -0.74 3.37 -0.72; O 82: -2.31 -2.17 -1.74; Zn 64: -2.77 -0.47 -2.36; O 147: -2.72 1.47 -2.08; Zn 54: -2.74 -1.22 2.25; Zn 69: -0.90 3.58 1.21; Ga 33: -0.34 -3.51 1.73", "about_this_form": ["The film doesn't go back once this defect is undone, so its changes include a lasting rearrangement."], "nuclei": [{"nucleus": "¹⁷O of atom 113", "is": "the most changed O within 4 Å", "neighbours_(and_how_many_O_each_metal_has)": "Ga at 1.80 Å (3 O), Zn at 2.20 Å (5 O), In at 2.22 Å (5 O), In at 2.40 Å (6 O)", "from_the_defect_Å": 2.51, "in_the_perfect_film": "Ga at 1.84 Å (4 O), In at 2.16 Å (6 O), Zn at 2.19 Å (5 O), In at 2.32 Å (6 O)", "moved_from_there_Å": 0.21, "in_the_perfect_film_in_r²SCAN": {"C_Q_MHz": 3.95, "η": 0.22}, "C_Q_MHz": {"r²SCAN": 5.47, "LAK": 5.21, "HSE06": 5.67}, "η": {"r²SCAN": 0.26, "LAK": 0.24, "HSE06": 0.27}}, {"nucleus": "⁷¹Ga of atom 27", "is": "the most changed metal within 4 Å", "neighbours": "O at 1.77, 1.77 and 1.80 Å; nearest metal In at 3.17 Å", "from_the_defect_Å": 2.23, "in_the_perfect_film": "O at 1.83, 1.84, 1.84 and 1.90 Å; nearest metal In at 3.04 Å", "moved_from_there_Å": 0.32, "in_the_perfect_film_in_r²SCAN": {"C_Q_MHz": 19.9, "η": 0.14}, "C_Q_MHz": {"r²SCAN": 64.4, "LAK": 64.5, "HSE06": 66.7}, "η": {"r²SCAN": 0.1, "LAK": 0.1, "HSE06": 0.1}}], "other_atoms_within_4_Å": {"columns": "the atom (and its neighbours), its distance from the defect in Å, C_Q in MHz in the perfect film in r²SCAN, the same here in r²SCAN, LAK and HSE06, and η here in r²SCAN", "rows": ["In 19 (5 O, was 6 O) 2.32 120 123 118 132 0.80", "In 10 (5 O, was 6 O) 2.64 -201 -156 -154 -164 0.84", "O 121 (In3Ga) 2.68 -2.00 -3.00 -2.84 -3.13 0.53", "O 107 (InGaZn) 2.70 4.23 5.47 5.09 5.70 0.42", "O 88 (InGaZn, was InGaZn2) 3.09 -3.86 4.86 4.45 5.05 0.81", "O 112 (In2Ga) 3.20 3.44 3.33 3.06 3.53 0.18", "O 143 (InGaZn2) 3.21 -3.46 -3.76 -3.54 -3.98 0.83", "O 80 (InGa2Zn) 3.40 -3.13 -3.89 -3.71 -4.00 0.80", "O 159 (InGa2) 3.45 4.16 4.56 4.13 4.83 0.41", "O 103 (InGaZn) 3.52 -3.67 -5.11 -4.78 -5.37 0.77", "O 82 (InZn2) 3.62 4.49 6.49 6.00 6.69 0.15", "Zn 64 (4 O, was 3 O) 3.67 -50.0 -31.1 -31.3 -33.2 0.65", "O 147 (GaZn2, was Ga2Zn) 3.73 4.60 4.00 3.81 4.12 0.40", "Zn 54 (5 O) 3.75 16.1 -18.4 -18.7 -19.2 0.97", "Zn 69 (5 O) 3.88 -19.4 -21.1 -21.3 -22.1 0.64", "Ga 33 (4 O) 3.93 23.1 22.9 22.9 23.7 0.74"]}, "run_times": ["r²SCAN ground state, with core levels and field gradients, in VASP, 2 runs (167 to 168 atoms): 890 to 1,280 s each on 16 vCPUs (Intel Xeon).", "LAK ground state, with core levels and field gradients, in VASP (167 atoms): 753 s on 16 vCPUs (Intel Xeon).", "HSE06 ground state, with core levels and field gradients, in VASP (167 atoms): 3,754 s on 16 vCPUs (AMD EPYC)."]}